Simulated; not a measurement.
{"fragment": "CHNC", "formula": "C2HN", "face": "Co(0001)", "about": "Part of a network of reactions for the thermal atomic layer deposition of Co on itself. The slab was cut from the crystal at rev-vdW-DF2's lattice (a = 2.478, c = 4.003 Å), and is 6.0 Å thick, with its lowest 50% of atoms held. It's a magnet in rev-vdW-DF2, with up to 1.7 μB on an atom, and the learned potentials that proposed its structures take no spin. In rev-vdW-DF2's tests of this slab with Cl, CO and an adatom, a finer k-mesh than the energies' moved an energy of adsorption by up to 0.02 eV (1.2%), a wider cell (where the site was the same) by 0.01 eV (0.7%), and more held layers by 0.02 eV (0.9%), where the percentages are of those energies' mean size. r²SCAN+rVV10 makes the clean slab a stronger magnet than rev-vdW-DF2 does (1.80 μB an atom against 1.67), and can stand apart on it: counted from CH₄ and H₂, it puts a C atom 0.67 eV higher, against at most 0.13 on the pure metals without spin.", "method": "Plane-wave PAW DFT. rev-vdW-DF2 made the structures and vibrations, from starts that learned potentials proposed, and r²SCAN+rVV10, optB88-vdW and RPBE are single points on those structures. optB88-vdW is close kin to rev-vdW-DF2, so their agreement shows little, and RPBE has no dispersion, so it binds large fragments too weakly. A star marks what is adsorbed. Each fragment is alone in its cell on a clean face, where a film that grows is crowded and rough. Energies are electronic, with no zero-point energy unless they say so. The slab is Co64, with its lowest 32 atoms held, in a cell of 0.85 nm² by 22.5 Å, with a dipole correction. Its k-mesh is 2×2 shifted for structures and 3×3 shifted for energies, which are extrapolated from a Gaussian smearing of 0.2 eV. Each energy had a search for lower electronic states. rev-vdW-DF2's also tested for a magnet, and the other methods have spin only where it found one. Free molecules and solids were relaxed in rev-vdW-DF2 too, in cells and meshes of their own, and each method has one cutoff for them and the slab. Atoms count as bonded within 1.22 times the sum of their covalent radii plus 0.1 Å, and hollows of different stacking aren't told apart. Wavenumbers are with the slab held still, so by the reduced mass the stretch of a bond to one of its atoms is too low, by up to about half where that atom is much the lighter.", "search": "The learned potential PET-MAD relaxed 112 starts, which were made by docking it at random sites. It then tried 64 changes to the lowest. Another learned potential relaxed 144 more starts. DFT relaxed 3 of the proposed structures.", "known_errors": ["Against 9 binding energies of H, O and small molecules on Ru, Rh and Ir, derived from measurements, the mean absolute error was 0.33 eV (29% of the mean size) in rev-vdW-DF2, 0.49 (43%) in r²SCAN+rVV10, 0.33 (29%) in optB88-vdW and 0.29 (25%) in RPBE. In rev-vdW-DF2, all of them were too strong. RPBE's error is mostly that of NH₃ and two alkanes, which it binds too weakly or not at all. In rev-vdW-DF2, 7 differences between them of over 0.2 eV (0.61 on average) were 25% off, and 100% had the right sign. So rev-vdW-DF2 missed our pass mark (0.2 eV and 25%, with differences under 50% off and 85% right in sign). Trends between faces are barely tested. No measured case had a halogen, a precursor or a large ligand, or was on Mo or a compound.", "A random 75 early fragments were searched again, about three times as hard and from another seed. In rev-vdW-DF2 that found a state over 0.1 eV lower (3% of a mean formation energy) in 6 of them, by at most 0.8 eV. The larger ones among them had had about 50 to 65 starts on PET-MAD, where later ones have 112."], "first_starts_that_became_something_else_on_PET-MAD": {"CNC* + H*": 3, "CH* + CN*": 1, "CCHN*": 1, "CHCN*": 1}, "formation_energy_eV": {"reaction": "2 CH4(g) + NH3(g) → CHNC* + 5 H2(g)", "rev-vdW-DF2": 3.77, "r²SCAN+rVV10": 4.53, "optB88-vdW": 3.82, "RPBE": 4.98, "range": "1.21 eV, 28% of their mean size (0.76 eV without RPBE)", "signs": "agree"}, "in_rev-vdW-DF2": {"bonded": "C to 3 Co (×2); N to 1 Co", "bonds_to_the_slab_Å": {"C1–Co(s)": [1.85, 1.88, 1.97], "N2–Co(s)": [2.1], "C3–Co(s)": [1.93, 2.07, 2.29]}, "own_bonds_Å": {"C1–N2": 1.32, "N2–C3": 1.39, "C3–H4": 1.11}, "bader_charge_e": -0.89, "bader_charges_e": {"C1": 0.07, "N2": -1.06, "C3": 0.03, "H4": 0.07}, "work_function_eV": {"clean": 5.21, "with_it": 5.2}, "d_band_centre_of_the_bonded_atoms_when_clean_eV": -1.39, "moment_of_the_cell_μB": {"clean": 106.89, "with_it": 104.26}, "largest_move_of_a_slab_atom_Å": 0.11, "wavenumbers_cm-1": "171 252 297 378 390 457 494 699 983 1118 1251 2913", "poses_and_their_eV_above_it_on_the_structures_mesh": [["C to 3 Co (×2); N to 1 Co", 0.0], ["C to 3 Co (×2); N to 1 Co", 0.11]], "structure_Å": "C1 0.00 0.00 1.22; N2 -0.33 1.01 2.01; C3 -1.28 1.92 1.54; H4 -1.45 2.74 2.26; Co(s) -1.24 -0.73 0.00; Co(s) 1.30 -0.70 0.09; Co(s) 0.09 1.56 0.02; Co(s) -2.46 1.47 0.08; Co(s) -1.20 3.63 0.03"}, "run_times": ["a search for a fragment's poses with the learned potential PET-MAD (68 atoms): 387 s on 16 vCPUs (AMD EPYC).", "relaxations with a learned potential, and not DFT (68 atoms): 10 s on one shared H100.", "rev-vdW-DF2 relaxation of a slab, 4 runs (64 to 68 atoms): 82 to 777 s each on 16 vCPUs (AMD EPYC, Intel Xeon).", "rev-vdW-DF2 single point on a slab, with a search for lower electronic states, 3 runs (64 to 68 atoms): 138 to 430 s each on 16 vCPUs (Intel Xeon).", "r²SCAN+rVV10 single point on a slab, with a search for lower electronic states, 2 runs (64 to 68 atoms): 241 to 626 s each on 16 vCPUs (AMD EPYC, Intel Xeon).", "optB88-vdW single point on a slab, with a search for lower electronic states, 2 runs (64 to 68 atoms): 198 to 277 s each on 16 vCPUs (Intel Xeon).", "RPBE single point on a slab, with a search for lower electronic states, 2 runs (64 to 68 atoms): 115 to 124 s each on 16 vCPUs (AMD EPYC).", "rev-vdW-DF2 force constants of an adsorbate by finite differences in the DFT code (68 atoms): 822 s on 16 vCPUs (AMD EPYC)."]}